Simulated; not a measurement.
{"formula": "Th2N3H", "space_group": "P3m1", "property": "orbital make-up of the electronic states", "method": {"name": "r²SCAN, with Löwdin's projections of the states", "program": "our DFT code", "known_error": "In our tests on 61 crystals, our DFT code and VASP agreed within 0.05 eV on a centre and 1 point on a share nine times in ten, but another choice of orbitals often changes a share by 10 to 60% of itself, and typically moves a centre by 0.1 eV, or by 0.3 for an early metal's d and 0.7 for a metal's p."}, "notes": ["Our DFT code projects the states on free atoms' orbitals, made orthogonal by Löwdin's method, and our own script averages over energy, so counts and shares are approximate.", "A shell's centre is the mean energy of the middle 80% of its filled states, over all its element's atoms, and its marks are the means around their 10% and 90% points. Its count includes its share of the bonds, so a formally empty shell has one too.", "What a shell has below the lowest energy that is counted, as in the 2s bands of N, O and F, is left out, so its count can be short.", "Energies are from the valence-band top, and states are counted down to −12 eV. A shell may have gaps between its marks, so its centre is a mean and needn't be a level. Weight in a distant band can pull a mark far out, and the centre too.", "The shares of the highest filled and the lowest empty state are means over any states that are degenerate with them. Those within 0.3 eV can differ, since a flatter band nearby can outweigh that state.", "In reality the 5f states of Th are much changed by spin–orbit coupling and by correlation, which are left out, so their figures are only a rough guide.", "The rest of the states lies in shells that aren't named, such as most elements' outer s, or in no orbital, as between the atoms. Most metals' empty p shells aren't projected on, so their neighbours' counts and shares take in part of that weight.", "The d shell of Th is wide enough to take in part of the neighbours' states, so its weight in the filled states can be too high.", "The f shell of Th is empty in the free atom, so its count is mixed in from other states, and its weight in the filled states depends much on the projection.", "r²SCAN puts the empty f levels of Th too low, so their share of the lowest empty states can be too high.", "These states are calculated without spin–orbit coupling, which would split Th 5f and Th 6d.", "The remaining notes are on the crystal's structure and ground state.", "The gap in r²SCAN is typically 20 to 30% too narrow, by our tests."], "structure": {"cell": {"a": 4.016, "c": 6.156}, "sites": [["Th", "1a", 0, 0, 0], ["Th", "1b", "1/3", "2/3", 0.4784], ["N", "1a", 0, 0, 0.3745], ["N", "1b", "1/3", "2/3", 0.0798], ["N", "1c", "2/3", "1/3", 0.7132], ["H", "1c", "2/3", "1/3", 0.8796]], "relaxed_in": "r²SCAN", "starting_structure": "a calculated one from the Materials Project"}, "values": {"filled_shells": {"Th 6d": {"electrons_per_atom": 1.8, "centre_eV": -2.9, "lower_mark_eV": -8.8, "upper_mark_eV": -1.3}, "Th 5f": {"electrons_per_atom": 0.6, "centre_eV": -1.62, "lower_mark_eV": -5.1, "upper_mark_eV": -0.5}, "N 2p": {"electrons_per_atom": 3.9, "centre_eV": -2.01, "lower_mark_eV": -4.4, "upper_mark_eV": -0.6}, "H 1s": {"electrons_per_atom": 0.3, "centre_eV": -5.55, "lower_mark_eV": -6.2, "upper_mark_eV": -4.1}}, "shares_within_0.3_eV_of_the_valence_band_top_percent": {"N 2p": 77, "Th 5f": 13, "Th 6d": 4, "the rest": 6}, "shares_within_0.3_eV_of_the_conduction_band_bottom_percent": {"Th 6d": 38, "Th 5f": 33, "N 2p": 12, "H 1s": 2, "the rest": 15}, "shares_of_the_highest_filled_state_percent": {"N 2p": 78, "Th 5f": 12, "Th 6d": 4, "the rest": 6}, "shares_of_the_lowest_empty_state_percent": {"Th 5f": 41, "Th 6d": 16, "N 2p": 9, "H 1s": 2, "the rest": 32}}, "ground_state": {"method": "r²SCAN", "program": "our DFT code", "energy_above_hull_meV_per_atom": 24, "magnetic_order": "none"}, "run_times": {"this_property": ["Our DFT code, r²SCAN single point with density of states (6 atoms, 196 k-points, 2,304-point k-mesh for the density of states): 48 s on 4 vCPUs (Intel Xeon)."]}}